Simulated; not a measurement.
{"formula": "InTi4N3", "space_group": "P6_3/mmc", "property": "phonon-limited electrical resistivity", "method": {"name": "Harmonic phonons and their coupling to the electrons by linear response in r²SCAN, without spin–orbit coupling, and then the Boltzmann equation, whose result our own script scales to the converged plasma energy", "program": "dft", "known_error": "In our tests it gave 0.35 to 1.6 times the measured resistivities of 37 compounds, and typically 0.85 times."}, "notes": ["The mesh of phonons stands for a supercell 12 Å wide. The electrons' smearing of 0.4 eV, with which the phonons were calculated, can hide a weak charge-density wave. For the sums over the Fermi surface, the phonons and their coupling were interpolated onto a much denser mesh.", "The resistivity that is given without an axis is the inverse of the conductivity's mean over directions, the mean free path is a mean too, and the plasma energy a root mean square.", "In our tests on 20 superconductors, λ in r²SCAN was typically 1.5 times the value inferred from experiment."], "caution": "Some of these results are doubtful; see the notes after them.", "structure": {"cell": {"a": 3.02, "c": 23.909}, "sites": [["In", "2c", "1/3", "2/3", 0.25], ["Ti", "4e", 0, 0, 0.1492], ["Ti", "4f", "1/3", "2/3", 0.0523], ["N", "2a", 0, 0, 0], ["N", "4f", "1/3", "2/3", 0.6026]], "relaxed_in": "r²SCAN", "starting_structure": "a calculated one, made by putting other elements into a structure from the Materials Project or the Crystallography Open Database and relaxing it with the learned potential PET-OMat"}, "values": {"resistivity_300K_microohm_cm": 67, "resistivity_by_axis_300K_microohm_cm": {"a": 72, "c": 60}, "resistivity_rise_300K_percent_per_K": 0.45, "resistivity_77K_microohm_cm": 4.5, "resistivity_of_8nm_wire_along_best_of_three_axes_300K_microohm_cm": 96, "current_weighted_mean_free_path_300K_nm": 8.1, "drude_lifetime_300K_fs": 26, "electronic_thermal_conductivity_by_wiedemann_franz_300K_W_per_m_K": 11, "plasma_energy_eV": 1.7, "plasma_energy_by_axis_eV": {"a": 1.6, "c": 1.9}, "root_mean_square_fermi_speed_1e6_m_per_s": 0.24, "states_of_both_spins_at_fermi_level_per_eV_per_atom": 0.21, "electron_phonon_coupling_lambda": 0.2, "transport_electron_phonon_coupling": 0.21, "phonon_energy_below_which_half_of_the_transport_coupling_lies_meV": 32, "phonon_energy_below_which_half_of_the_resistivity_at_77K_lies_meV": 26}, "ground_state": {"method": "r²SCAN", "program": "dft", "energy_above_hull_meV_per_atom": 0, "magnetic_order": "none"}, "notes_on_the_results": {"notes": ["The ground state is a semimetal, whose bands overlap by under 0.5 eV, so the values depend strongly on where the functional puts the bands' edges. Two such crystals that we compared with measurements got only about a third of their measured resistivities.", "The density of states is averaged over much less than 0.1 eV, and a mean over that range differs from it.", "In μΩ cm, the resistivity is 1207 times the transport coupling, λ_tr, over the square of the plasma energy in eV, times 0.83 for how fully 300 K excites the phonons, and times 0.89 for the rest: the current favours the states that scatter least, and the bands change within kT of the Fermi level. The rise with temperature and the value at 77 K are by Ziman's formula, which at 77 K lay 10 to 80% above the full Boltzmann equation in our tests.", "The wire is a square one along c, the best of three directions at right angles, whose walls scatter every electron diffusely. Wires in other directions may differ: in our two tests on cubic metals, they gave up to 7% more in NiAl, and about twice as much in ReO₃.", "The mean free path isn't scaled to the converged plasma energy, and its convergence with the mesh for the Fermi surface wasn't checked. With an eighth of the points on the mesh for the Fermi surface, the resistivity comes out 8% higher, and changes by up to 11% along single directions, and the wire's differs by 9%. That is usually mostly the coarser mesh's own error, and no error bar. The density of states on the mesh for the Fermi surface is 6% above the converged one, so λ is probably about as much too high. The figure that is given for the states at the Fermi level is the converged one, and not the mesh's. The phonons' own mesh wasn't refined. At q = (0, 0, 0.5) and q = (0.5, 0, 0.5) in the reciprocal axes of the cell that is given, where a distortion would double the primitive cell, the phonons are merely interpolated, so an instability there could be missed."]}, "run_times": {"this_property": ["r²SCAN single point, 2 runs (16 atoms): 8 s (64 k-points) and 15 s (768 k-points) on 4 vCPUs (Intel Xeon 6975P-C).", "r²SCAN relaxation (16 atoms, 288 k-points, 4 steps): 19 s on 4 vCPUs (Intel Xeon 6975P-C).", "r²SCAN DFPT electron–phonon coupling with its ground state, Boltzmann resistivity and Eliashberg equations (16 atoms, 432 k-points, 16-point q-mesh, 8,192-point fine k- and q-mesh): 2.4 h on 60 vCPUs (AMD EPYC).", "Together these used 144 vCPU-hours."]}}